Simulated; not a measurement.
{"formula": "Sc2Fe3Si5", "space_group": "P4/mnc", "property": "vacancy", "of": {"defect": "Fe vacancy", "site": ["Fe", "8h", 0.3564, 0.623, 0], "charge": 0}, "method": {"name": "r²SCAN supercell, relaxed in a fixed cell", "program": "dft", "known_error": "In 25 pure metals the vacancy's energy was 0.3 eV from the measured one on average and up to 1.1 eV off; no alloy or metallic compound was checked, and of magnetic compounds only two oxides, whose O vacancies were 0.3 and 0.9 eV too high."}, "notes": ["It is in an antiferromagnetic supercell of 80 atoms that repeats every 10.5 Å.", "In the compound the chemical potential of Fe is at most its element's, and wherever it is lower, the vacancy costs less by as much.", "An element's sites are numbered in the order in which the structure lists them."], "caution": "The crystal's structure or ground state is in some doubt; see the notes after the results.", "structure": {"cell": {"a": 10.092, "c": 5.244}, "sites": [["Sc", "8h", 0.069, 0.2367, 0], ["Fe", "4d", 0, 0.5, 0.25], ["Fe", "8h", 0.3564, 0.623, 0], ["Si", "4e", 0, 0, 0.2492], ["Si", "8g", 0.1775, 0.6775, 0.25], ["Si", "8h", 0.1812, 0.4732, 0]], "relaxed_in": "r²SCAN", "starting_structure": "a calculated one from the Materials Project"}, "values": {"formation_energy_with_its_atom_put_in_its_element_eV": 1.91, "the_same_with_no_atom_moved_eV": 2.07, "element_as": "ferromagnetic bcc Fe (space group Im-3m)", "change_of_net_moment_muB": 0.6}, "ground_state": {"method": "r²SCAN", "program": "dft", "energy_above_hull_meV_per_atom": 0, "magnetic_order": "antiferromagnetic", "kind_of_order_is_decided_in_this_method": false}, "notes_on_the_results": {"notes": ["Of the sites that DFT relaxed, the cheapest is Fe2.", "Relaxing moves the nearest atoms: 6 Si by up to 0.10 Å inwards; 2 Fe by 0.02 Å inwards on average.", "A learned potential (PET-OMat) gave DFT its first guesses, and found no other low minimum by pushing the atoms around this vacancy. Also relaxed: Fe1, 0.27 eV higher (its largest move is Si's 0.14 Å). That comparison is only on the relaxation's coarser k-points.", "The remaining notes are on the crystal's structure and ground state.", "The magnetic order is undecided, since the lowest states are too close to rank with confidence. DFT often gives a metal weak moments that the real one lacks, so this one's may not be real."]}, "run_times": {"this_property": ["The learned potential PET-OMat, relaxations of a supercell with a vacancy (79 atoms, 2 defect positions): 40 s on 16 vCPUs (AMD EPYC).", "r²SCAN relaxation in a fixed cell, 3 runs (3×3×3 k-mesh, spin-polarised, 5 steps): from 6.3 min to 9.8 min (both of those: 79 atoms) on 16 vCPUs (Intel Xeon), summing to 23 min.", "r²SCAN single point, 5 runs (spin-polarised): from 36 s (40 atoms, 54 k-points) to 21 min (79 atoms, 160 k-points) on 16 vCPUs, summing to 29 min.", "Together these used 14 vCPU-hours.", "Its runs, timed or not, include those on the perfect crystal, but not any shared ones behind its element's energy."]}}